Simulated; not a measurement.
{"subject": "Diffusion of one Ti adatom at a B step (with a triangular microfacet) of Ir(111)", "series": ["Adatoms at a B step (with a triangular microfacet) of Ir(111), in which the adatom changes", "Ti adatoms at a B step (with a triangular microfacet) of metals' close-packed faces, in which the substrate's metal changes"], "substrate": "The cell has Ir₉₆ and one adatom, in 10.84 × 12.72 Å at 90°, and is 24.9 Å high. It was cut from the fcc crystal (a = 3.834 Å in r²SCAN+rVV10), with close-packed rows along x, and its lowest 48 atoms are held. The slab is the vicinal (3 3 2) face, whose straight steps have no kinks and lie only five or six rows apart. The clean slab was relaxed in each semilocal method, also from one random shake, which found nothing lower by over 0.02 eV. No other reconstruction was tried, whatever the real face does.", "method": {"r²SCAN+rVV10": "Plane-wave PAW in the DFT code, with a cutoff of 570 eV (the middle of a smooth one), 3 × 3 k-points centred on Γ, Gaussian smearing of 0.15 eV extrapolated to zero, and a dipole correction. Sites and saddles were run without spin, unless a test of each found a lower magnetic state. Each site and saddle is converged to 0.03 eV/Å on DFT's own forces, and each saddle's DFT curvature along its path is negative or nearly zero, unless a doubt says otherwise. Forces had an SCF tolerance of 1e-6 eV an atom, which is looser than the default. Each energy had the default, and the program's search for lower electronic states.", "PBEsol": "Converged in the same way at its own lattice constant (-0.1%), with a cutoff of 420 eV. Its points began at r²SCAN+rVV10's, and it had no search of its own for other sites or paths.", "RPBE": "Converged in the same way at its own lattice constant (+1.4%), with a cutoff of 420 eV. Its points began at r²SCAN+rVV10's, and it had no search of its own for other sites or paths.", "search": "The learned potential PET-MAD-S v1.6.0 and then PET-OMAD-S v1.0.0, corrected to this case's 37 r²SCAN+rVV10 points, proposed the structures. From 19 unlike places it found 8 sites and traced 7 paths between sites, and 1 exchange with one surface atom, of which DFT followed the lowest if it came within about 0.6 eV of the hops. Every energy here is DFT's, but which sites a saddle joins, and the stability of each point in other directions, rest on that corrected potential.", "left_out": "The energies have no zero-point or thermal part, and no spin–orbit coupling. The cell is neutral, and the surface has no defects but those named."}, "known_errors": ["Against 5 measured barriers along steps, r²SCAN+rVV10's median error is 35% (0.27 eV), and against 10 measured Ehrlich–Schwoebel barriers it is 0.15 eV (120% of their mean size), with 0.68 eV the worst. PBEsol's are 39% and 136%, and RPBE's 30% and 98%. Always guessing the median measured value would err by 18% and 0.05 eV (44%), so both miss our marks. It was noticed afterwards that one measured descent probably counts from a trap at the step's brink. Counted so, r²SCAN+rVV10's median error falls to 0.10 eV (85%), which still misses. Real steps have kinks, at which descent can be easier. On flat faces, mostly of metals, r²SCAN+rVV10's barriers have a median error of 26% against 87 measurements, which misses our mark of 20%.", "Against 26 measured adsorption energies of metal atoms, nearly all on metals, r²SCAN+rVV10's median error is 26% (0.53 eV; always guessing the measured median gives 15%), and it binds too strongly in 21. That misses our mark of 10%.", "A harder search from other starts, begun on another potential, was made for 7 random cases of this sort (1 slower one had not ended, and may do worse). It changed none of 27 barriers by over 0.03 eV, and 1 more had a value in only one of the searches. Rearranged structures are only met by chance, and it met one over 0.1 eV below the usual search's lowest in none of those cases.", "In 4 random cases at steps, one more layer with a finer k-mesh and more vacuum changed barriers by a mean of 0.02 eV (4% of their mean size) and at most 0.05 eV, and adsorption energies by a mean of 0.01 eV (1% or less of their mean size) and at most 0.01 eV. It changed one case's Ehrlich–Schwoebel barriers by more, from +0.09 to -0.06 eV by a hop, and from -0.07 to -0.16 by exchange. Wider terraces weren't tried. "], "meanings": "An adsorption energy is from the clean slab and the free atom, and is negative where the atom binds. The terrace's hop runs along the step, between the first and second rows behind the edge's own. A barrier for descending counts from the lowest site at the brink, or from the terrace's if the brink has none. An Ehrlich–Schwoebel barrier is the descent's saddle less that of the terrace's hop. In an exchange the adatom takes the place of an atom of the edge, and pushes it out to the step's foot. Exchange on the terrace and along the foot isn't covered, though on some (100) faces it is the terrace's easier move.", "doubts": ["Some of these results are doubtful; see the notes after them."], "energies_eV": {"barrier for hopping on the terrace": {"r²SCAN+rVV10": 0.398, "PBEsol": 0.379, "RPBE": 0.359}, "barrier for hopping along the step's foot": {"r²SCAN+rVV10": 0.399, "PBEsol": 0.356, "RPBE": 0.326}, "barrier for descending by a hop": {"r²SCAN+rVV10": 0.687, "PBEsol": 0.641, "RPBE": 0.603}, "Ehrlich–Schwoebel barrier, by a hop": {"r²SCAN+rVV10": 0.438, "PBEsol": 0.37, "RPBE": 0.366}, "barrier for descending by exchange": {"r²SCAN+rVV10": 0.726, "PBEsol": 0.79, "RPBE": 0.683}, "Ehrlich–Schwoebel barrier, by exchange": {"r²SCAN+rVV10": 0.477, "PBEsol": 0.52, "RPBE": 0.446}, "energy at the step's foot, from the terrace": {"r²SCAN+rVV10": -0.708, "PBEsol": -0.702, "RPBE": -0.543}, "adsorption energy at the step's foot": {"r²SCAN+rVV10": -7.194, "PBEsol": -7.948, "RPBE": -6.709}}, "agreement_between_methods": ["The barrier for hopping along the step's foot spans 0.073 eV among these 3 methods, or 20% of their mean size.", "The adsorption energy at the step's foot spans 1.239 eV among these 3 methods, or 17% of their mean size.", "Of descent by a hop and descent by exchange, descent by a hop is lower in r²SCAN+rVV10, PBEsol and RPBE.", "They agree on the sign of each energy that more than one of them gives."], "rates_per_second": {"about": "At 25, 100, 250 and 400 °C, for crossing one copy of that saddle from the site that its barrier counts from, by transition-state theory with no tunnelling or recrossing. Every method takes r²SCAN+rVV10's prefactors, which treat the adatom alone, on a held slab, as a quantum harmonic oscillator. The prefactors haven't been checked against measurements, and an error of 0.1 eV in a barrier changes a rate 49-fold at 25 °C and 5.6-fold at 400 °C.", "hopping on the terrace": {"prefactor": "3.6e12, 3.6e12, 3.6e12, 3.6e12 (from vibrations of 4.3, 4.5 and 10.2 THz at the site, and 5.4 and 10.1 THz across the saddle)", "r²SCAN+rVV10": "6.8e5, 1.5e7, 5.2e8, 3.7e9", "PBEsol": "1.4e6, 2.7e7, 8.0e8, 5.2e9", "RPBE": "3.1e6, 5.1e7, 1.2e9, 7.3e9", "fastest_over_slowest": "4.6, 3.4, 2.4, 2"}, "hopping along the step's foot": {"prefactor": "2.0e12, 2.0e12, 2.0e12, 2.0e12 (from vibrations of 2.9, 4.6 and 8.7 THz at the site, and 7.4 and 7.7 THz across the saddle)", "r²SCAN+rVV10": "3.6e5, 8.3e6, 2.9e8, 2.1e9", "PBEsol": "1.9e6, 3.1e7, 7.6e8, 4.4e9", "RPBE": "6.2e6, 8.0e7, 1.5e9, 7.4e9", "fastest_over_slowest": "17, 9.7, 5, 3.5"}, "descending by a hop": {"prefactor": "3.2e12, 3.2e12, 3.2e12, 3.2e12 (from vibrations of 3.9, 4.7 and 10.0 THz at the site, and 5.7 and 10.1 THz across the saddle)", "r²SCAN+rVV10": "7.8e0, 1.7e3, 7.7e5, 2.3e7", "PBEsol": "4.7e1, 7.0e3, 2.1e6, 5.1e7", "RPBE": "2.0e2, 2.3e4, 4.9e6, 9.7e7", "fastest_over_slowest": "26, 14, 6.4, 4.3"}, "descending by exchange": {"prefactor": "3.6e12, 3.6e12, 3.6e12, 3.6e12 (assumed to be that for hopping on the terrace, so these rates may be tenfold off or more)", "r²SCAN+rVV10": "1.9e0, 5.6e2, 3.6e5, 1.3e7", "PBEsol": "1.6e-1, 7.7e1, 8.8e4, 4.4e6", "RPBE": "1.0e1, 2.1e3, 9.4e5, 2.8e7", "fastest_over_slowest": "64, 28, 11, 6.3"}}, "sites_and_saddles_in_r²SCAN+rVV10": {"terrace site": {"nearest_neighbours_A": "2 Ir at 2.37, 1 Ir at 2.38", "distance_beyond_the_edge's_row_A": -3.81, "height_over_the_edge's_row_A": 1.86, "most_displaced_atom_of_the_slab": "Ir, by 0.12 Å", "adatom's_Bader_charge_e": 1.34, "adatom's_Hirshfeld_moment_muB": 0.0, "change_in_the_work_function_eV": -0.89, "atoms_around_the_adatom_A": "Ti 0.00 0.00 0.00; Ir 1.42 -0.47 -1.84; Ir -1.42 -0.47 -1.84; Ir 0.00 1.90 -1.43; Ir 0.00 -2.76 -2.31; Ir 2.72 1.86 -1.52; Ir -2.72 1.86 -1.52; Ir 0.00 0.71 -3.93"}, "saddle on the terrace": {"energy_over_the_terrace_site_eV": 0.398, "nearest_neighbours_A": "1 Ir at 2.28, 1 Ir at 2.29", "distance_beyond_the_edge's_row_A": -3.36, "height_over_the_edge's_row_A": 1.88, "most_displaced_atom_of_the_slab": "Ir, by 0.12 Å", "adatom's_Bader_charge_e": 1.33, "adatom's_Hirshfeld_moment_muB": 0.0, "change_in_the_work_function_eV": -0.91, "adatom's_rough_share_of_the_motion_along_the_path": 0.93, "atoms_around_the_adatom_A": "Ti 0.00 0.00 0.00; Ir -0.78 1.48 -1.55; Ir 0.68 -0.95 -1.97; Ir 1.95 1.38 -1.52; Ir -2.11 -0.88 -1.96; Ir 0.62 3.67 -1.26; Ir 3.35 -0.88 -2.01; Ir -0.75 -3.20 -2.42; Ir -3.48 1.42 -1.63; Ir -0.75 0.27 -4.03"}, "site at the brink": {"energy_over_the_terrace_site_eV": 0.149, "nearest_neighbours_A": "2 Ir at 2.36, 1 Ir at 2.41", "distance_beyond_the_edge's_row_A": -1.53, "height_over_the_edge's_row_A": 1.84, "most_displaced_atom_of_the_slab": "Ir, by 0.12 Å", "adatom's_Bader_charge_e": 1.33, "adatom's_Hirshfeld_moment_muB": 0.0, "change_in_the_work_function_eV": -0.9, "atoms_around_the_adatom_A": "Ti 0.00 0.00 0.00; Ir 1.43 -0.45 -1.82; Ir -1.43 -0.45 -1.82; Ir 0.00 1.88 -1.50; Ir 0.00 -2.69 -2.28; Ir 2.72 1.84 -1.52; Ir -2.72 1.84 -1.52; Ir 0.00 0.79 -3.91"}, "saddle of the descent by a hop": {"energy_over_the_terrace_site_eV": 0.836, "nearest_neighbours_A": "2 Ir at 2.25", "distance_beyond_the_edge's_row_A": 0.81, "height_over_the_edge's_row_A": 1.58, "most_displaced_atom_of_the_slab": "Ir, by 0.11 Å", "adatom's_Bader_charge_e": 1.21, "adatom's_Hirshfeld_moment_muB": 0.0, "change_in_the_work_function_eV": -1.0, "adatom's_rough_share_of_the_motion_along_the_path": 0.99, "atoms_around_the_adatom_A": "Ti 0.00 0.00 0.00; Ir 1.45 -0.51 -1.64; Ir -1.45 -0.51 -1.64; Ir 0.00 -2.74 -2.02; Ir 0.00 0.79 -3.54; Ir 2.74 -2.78 -2.04; Ir -2.74 -2.78 -2.04; Ir 4.07 -0.52 -1.70; Ir -4.07 -0.52 -1.70"}, "saddle of the descent by exchange": {"energy_over_the_terrace_site_eV": 0.875, "nearest_neighbours_A": "1 Ir at 2.25, 1 Ir at 2.43, 1 Ir at 2.49", "distance_beyond_the_edge's_row_A": -0.67, "height_over_the_edge's_row_A": 1.25, "most_displaced_atom_of_the_slab": "Ir, by 1.23 Å, with its neighbours 1 Ti at 2.25 Å", "adatom's_Bader_charge_e": 1.42, "adatom's_Hirshfeld_moment_muB": 0.0, "change_in_the_work_function_eV": -0.55, "adatom's_rough_share_of_the_motion_along_the_path": 0.3, "atoms_around_the_adatom_A": "Ti 0.00 0.00 0.00; Ir -0.26 2.06 -0.86; Ir 1.34 -1.38 -1.48; Ir -1.49 -1.36 -1.46; Ir 2.59 0.90 -1.07; Ir -2.72 0.95 -1.09; Ir -0.08 -0.17 -3.45; Ir 1.28 2.18 -2.99; Ir -1.48 2.18 -3.08; Ir -0.08 -3.62 -1.87"}, "site at the step's foot": {"energy_over_the_terrace_site_eV": -0.708, "nearest_neighbours_A": "1 Ir at 2.43, 2 Ir at 2.58, 2 Ir at 2.65", "distance_beyond_the_edge's_row_A": 2.34, "height_over_the_edge's_row_A": -0.09, "most_displaced_atom_of_the_slab": "Ir, by 0.10 Å", "adatom's_Bader_charge_e": 1.45, "adatom's_Hirshfeld_moment_muB": 0.0, "change_in_the_work_function_eV": -0.35, "atoms_around_the_adatom_A": "Ti 0.00 0.00 0.00; Ir 0.00 -1.03 -2.20; Ir -1.37 1.29 -1.78; Ir 1.36 1.29 -1.78; Ir -1.36 -2.26 -0.29; Ir 1.36 -2.26 -0.29; Ir 2.73 -1.00 -2.17; Ir -2.73 -1.00 -2.17; Ir 0.00 3.59 -1.45"}, "saddle along the step's foot": {"energy_over_the_terrace_site_eV": -0.309, "nearest_neighbours_A": "2 Ir at 2.33, 2 Ir at 2.66", "distance_beyond_the_edge's_row_A": 2.24, "height_over_the_edge's_row_A": -0.11, "most_displaced_atom_of_the_slab": "Ir, by 0.11 Å", "adatom's_Bader_charge_e": 1.43, "adatom's_Hirshfeld_moment_muB": 0.0, "change_in_the_work_function_eV": -0.39, "adatom's_rough_share_of_the_motion_along_the_path": 0.97, "atoms_around_the_adatom_A": "Ti 0.00 0.00 0.00; Ir 0.00 -2.32 -0.21; Ir 0.00 1.48 -1.81; Ir 1.38 -0.91 -2.08; Ir -1.38 -0.91 -2.08; Ir -2.72 -2.24 -0.24; Ir 2.72 -2.24 -0.24; Ir 2.72 1.40 -1.82; Ir -2.72 1.40 -1.82; Ir 1.37 3.69 -1.43; Ir -1.37 3.69 -1.43"}}, "clean_surface": {"work_function_eV": {"r²SCAN+rVV10": 5.41, "PBEsol": 5.41, "RPBE": 5.15}}, "free_atom": {"moment_muB": {"r²SCAN+rVV10": 4.0, "PBEsol": 4.0, "RPBE": 3.7}, "note": "Each is that method's lowest state, while the real atom has 2 unpaired electrons (by ASE's table)."}, "notes_on_the_results": {"doubts": ["For the terrace site, saddle on the terrace and clean slab, the program warned in r²SCAN+rVV10 that it couldn't rule out a lower magnetic state."]}, "run_times": ["r²SCAN+rVV10 relaxation of a bulk metal in the DFT code (1 atoms): 12 s on 8 vCPUs (AMD EPYC).", "r²SCAN+rVV10 relaxation of a clean slab (96 atoms): 2,454 s on 16 vCPUs (AMD EPYC).", "search for sites and paths on the learned potential PET-MAD-S v1.6.0 (97 atoms): 683 s on 8 vCPUs (AMD EPYC).", "r²SCAN+rVV10 single points that steer the search in the DFT code, 8 runs (97 atoms): 23 to 33 s each on one H100.", "search for sites and paths on the learned potential PET-OMAD-S v1.0.0, corrected to the DFT points so far, 3 runs (97 atoms): 212 to 399 s each on 8 vCPUs (AMD EPYC).", "r²SCAN+rVV10 points that settle a minimum, and its search for lower states, in the DFT code, 3 runs (97 atoms): 120 to 137 s each on one H100.", "r²SCAN+rVV10 points that settle a saddle, and its search for lower states, in the DFT code, 4 runs (97 atoms): 120 to 177 s each on one H100.", "r²SCAN+rVV10 single point of a clean slab, with the search for lower states, in the DFT code (96 atoms): 2,422 s on 16 vCPUs (AMD EPYC).", "r²SCAN+rVV10 states of a free atom in the DFT code (1 atoms): 54 s on 8 vCPUs (AMD EPYC).", "r²SCAN+rVV10 single points for the adatom's vibrations in the DFT code, 6 runs (97 atoms): 35 to 59 s each on one H100.", "PBEsol relaxation of a bulk metal in the DFT code (1 atoms): 8 s on 8 vCPUs (AMD EPYC).", "PBEsol relaxation of a clean slab, 2 runs (96 atoms): 67 to 348 s each on 16 vCPUs (AMD EPYC).", "PBEsol single point of a clean slab, with the search for lower states, in the DFT code (96 atoms): 370 s on 16 vCPUs (AMD EPYC).", "PBEsol states of a free atom in the DFT code (1 atoms): 24 s on 8 vCPUs (AMD EPYC).", "PBEsol points that settle a minimum, and its search for lower states, in the DFT code, 3 runs (97 atoms): 36 to 46 s each on one H100.", "PBEsol points that settle a saddle, and its search for lower states, in the DFT code, 4 runs (97 atoms): 35 to 65 s each on one H100.", "RPBE relaxation of a bulk metal in the DFT code (1 atoms): 9 s on 8 vCPUs (AMD EPYC).", "RPBE relaxation of a clean slab, 2 runs (96 atoms): 52 to 372 s each on 16 vCPUs (AMD EPYC).", "RPBE single point of a clean slab, with the search for lower states, in the DFT code (96 atoms): 360 s on 16 vCPUs (AMD EPYC).", "RPBE states of a free atom in the DFT code (1 atoms): 65 s on 8 vCPUs (AMD EPYC).", "RPBE points that settle a minimum, and its search for lower states, in the DFT code, 3 runs (97 atoms): 38 to 44 s each on one H100.", "RPBE points that settle a saddle, and its search for lower states, in the DFT code, 4 runs (97 atoms): 40 to 78 s each on one H100."]}